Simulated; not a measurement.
{"formula": "RuIn2", "space_group": "P4/mmm", "property": "Mössbauer parameters", "of": {"nucleus": "99Ru"}, "method": {"name": "r²SCAN", "program": "dft", "known_error": "In our tests its isomer shifts missed 11 measured ones by 0.06 mm/s on average, of a range of 1.9."}, "notes": ["The parameters are for atoms at rest. Velocities are for the γ ray of 89.4 keV. The coupling is eQVzz, for the excited level's tabulated quadrupole moment Q of +231 mb (Stone, IAEA, INDC(NDS)-0833, 2021).", "The isomer shift is against Ru metal, from the density at the nucleus by a straight line that is fitted to the measured shifts of 11 sites. Four of those are complex ions, which we calculated in salts of our own choice. We haven't compared this nucleus's calculated couplings with measured ones.", "Spin–orbit coupling is left out, which can move the gradients at and beside In. In our tests it moved some heavy elements' by next to nothing, and Bi's in Bi₂Se₃ by over half."], "structure": {"cell": {"a": 4.554, "c": 3.045}, "sites": [["Ru", "1a", 0, 0, 0], ["In", "2e", 0, 0.5, 0.5]], "relaxed_in": "r²SCAN", "starting_structure": "a calculated one from the Alexandria database"}, "values": {"sites": {"Ru": {"isomer_shift_mm_per_s": -0.65, "quadrupole_coupling_mm_per_s": -0.4, "Vzz_1e21_V_per_m2": -5.21, "asymmetry": 0, "Vzz_axis": "along c (towards a neighbouring Ru)"}}}, "ground_state": {"method": "r²SCAN", "program": "dft", "energy_above_hull_meV_per_atom": 48, "magnetic_order": "none"}, "notes_on_the_results": {"notes": ["By Löwdin's projections, Ru's d orbitals hold 7.65 electrons, and dxy + dx²−y² − (dxz + dyz)/2 − dz² is +0.08, with z along the axis of Vzz. These counts move charge from anions to cations, so they compare only between sites with like neighbours, and to about 0.03 electron. A positive imbalance makes Vzz more positive, but uneven p orbitals, which aren't counted, often outweigh it."]}, "run_times": {"this_property": ["r²SCAN single point with electric field gradients (3 atoms, 16,200 k-points): 14 s on 16 vCPUs (AMD EPYC).", "r²SCAN single point with electric field gradients (3 atoms, 6,084 k-points): 15 s on 4 vCPUs (Intel Xeon).", "r²SCAN single point (3 atoms, 3,328 k-points): 10 s on 4 vCPUs (AMD EPYC).", "Together these used 5.4 vCPU-minutes."]}}